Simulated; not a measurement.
{"formula": "Ti2Co5GaB2", "space_group": "P4/mbm", "property": "a calculation that gave no result", "of": {"calculation": "magnetocrystalline anisotropy", "settings": {"functional": "r2SCAN", "self-consistent": false}}, "method": {"name": "magnetocrystalline anisotropy, for the crystal as relaxed in r²SCAN", "program": "dft"}, "notes": ["The remaining notes are on the crystal's structure and ground state.", "r²SCAN puts the magnetic metals Cr, Fe and Co too low in energy beside many of their compounds, so one that has been made can seem unstable, most of all where that element is among its competing phases.", "r²SCAN can give a metal moments that are too large, or that the real one lacks, and can choose the wrong order."], "structure": {"cell": {"a": 8.467, "c": 2.913}, "sites": [["Ti", "4g", 0.1754, 0.6754, 0], ["Co", "2c", 0, 0.5, 0.5], ["Co", "8j", 0.0701, 0.2203, 0.5], ["Ga", "2a", 0, 0, 0], ["B", "4g", 0.3791, 0.8791, 0]], "relaxed_in": "r²SCAN", "starting_structure": "a calculated one from the Alexandria database"}, "ground_state": {"method": "r²SCAN", "program": "dft", "energy_above_hull_meV_per_atom": 51, "magnetic_order": "ferromagnetic"}, "notes_on_the_results": {"notes": ["The anisotropy is not settled, since the spins' response to spin–orbit coupling comes out unstable. An unstable response may be the method's fault, or the calculated collinear order may be no minimum."]}, "run_times": {"this_calculation": ["r²SCAN single point with force-theorem magnetic anisotropy, stopped by an error, 3 runs (20 atoms, 325 k-points, spin-polarised): 57 s to 3.5 min each on 16 vCPUs (AMD EPYC), summing to 5.9 min."]}}